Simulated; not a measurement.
{"formula": "Mg3Pd4Bi", "space_group": "R-3m", "property": "orbital make-up of the electronic states", "method": {"name": "r²SCAN, with Löwdin's projections of the states", "program": "our DFT code", "known_error": "In our tests on 61 crystals, our DFT code and VASP agreed within 0.05 eV on a centre and 1 point on a share nine times in ten, but another choice of orbitals often changes a share by 10 to 60% of itself, and typically moves a centre by 0.1 eV, or by 0.3 for an early metal's d and 0.7 for a metal's p."}, "notes": ["Our DFT code projects the states on free atoms' orbitals, made orthogonal by Löwdin's method, and our own script averages over energy, so counts and shares are approximate.", "A shell's centre is the mean energy of the middle 80% of its filled states, over all its element's atoms, and its marks are the means around their 10% and 90% points. Its count includes its share of the bonds, so a formally empty shell has one too.", "Energies are from the Fermi level, and states are counted down to −12 eV, or −17 for Bi 6s and Bi 6p. A shell may have gaps between its marks, so its centre is a mean and needn't be a level. Weight in a distant band can pull a mark far out, and the centre too.", "Densities of states are of both spins, and are converged to about 5%, except beside narrow peaks and in dips. Those at the Fermi level are averaged over about 0.1 eV, so beside a steep edge they take in its tail.", "These states are calculated without spin–orbit coupling, which would split Bi 6p."], "caution": "Some of these results are doubtful; see the notes after them.", "structure": {"cell": {"a": 4.556, "c": 22.742}, "sites": [["Mg", "3a", 0, 0, 0], ["Mg", "6c", 0, 0, 0.2538], ["Pd", "6c", 0, 0, 0.1183], ["Pd", "6c", 0, 0, 0.372], ["Bi", "3b", 0, 0, 0.5]], "relaxed_in": "r²SCAN", "starting_structure": "a calculated one from the Alexandria database"}, "values": {"filled_shells": {"Pd 4d": {"electrons_per_atom": 9.6, "centre_eV": -3.09, "lower_mark_eV": -4.4, "upper_mark_eV": -1.8}, "Bi 6s": {"electrons_per_atom": 1.8, "centre_eV": -11.37, "lower_mark_eV": -12.4, "upper_mark_eV": -3.3}, "Bi 6p": {"electrons_per_atom": 3.7, "centre_eV": -3.79, "lower_mark_eV": -6.0, "upper_mark_eV": -0.6}}, "states_at_the_fermi_level_per_eV_per_atom": 0.28, "mean_states_per_eV_per_atom_in_ranges_from_the_fermi_level": {"−1.5 to 0 eV": 0.37, "−0.3 to 0 eV": 0.31, "0 to 0.3 eV": 0.28, "0 to 1.5 eV": 0.28}, "shares_at_the_fermi_level_percent": {"Pd 4d": 29, "Bi 6p": 18, "Bi 6s": 3, "the rest": 50}, "states_at_the_fermi_level_per_eV_per_atom_of_its_element": {"Pd 4d": 0.16, "Bi 6s": 0.068, "Bi 6p": 0.4}}, "ground_state": {"method": "r²SCAN", "program": "our DFT code", "energy_above_hull_meV_per_atom": 29, "magnetic_order": "none"}, "notes_on_the_results": {"notes": ["Within 1.5 eV of the Fermi level the density of states, per eV and atom and averaged over about 0.1 eV, is highest (0.53) at −0.75 eV. It stays above half of that from −1.13 to +0.23 eV. Within 1.5 eV of the Fermi level it is lowest (0.21) at −1.25 eV.", "The rest of the states lies in shells that aren't named, such as most elements' outer s, or in no orbital, as between the atoms. At the Fermi level it is so large that the named shells are a poor description. Most metals' empty p shells aren't projected on, so their neighbours' counts and shares take in part of that weight."]}, "run_times": {"this_property": ["Our DFT code, r²SCAN single point with density of states (8 atoms, 9×9×9 k-mesh, 17×17×17 k-mesh for the density of states): 22 s on 16 vCPUs (AMD EPYC)."]}}